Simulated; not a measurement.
{"formula": "Ta2O5", "space_group": "Pmma", "property": "relaxed structure and formation energy", "method": {"name": "r²SCAN", "program": "dft", "known_error": "On oxides and halides in our tests, it missed measured formation enthalpies by 0.07 eV per atom and volumes by 1% on average. Its competing phases and elements may have used any of our builds. Put on one zero, their energies agreed within 0.13 meV per atom in nine of ten, but about one magnetic run in fifty ended in another state."}, "notes": ["A learned potential took the relaxation's first steps, and DFT finished it. No distortion of lower symmetry was looked for, except any that an order of spins or orbitals brings, so the crystal may be unstable against one.", "The values with spin–orbit coupling rest on a further run, with no atom moved. All the others leave it out.", "The hull is built from a list of measured and predicted phases of these elements, in the same method. Most of those were relaxed by a learned potential and then loosely by DFT, which in a few left the potential's cell as it was.", "In our tests the cohesive energies of 22 transition metals missed by 0.4 eV per atom on average, and a compound carries its elements' errors in proportion.", "A label such as Ta1 counts that element's sites, in the structure's order.", "The formation energy is relative to bcc Ta and O₂ molecules.", "The gap in r²SCAN is typically 20 to 30% too narrow, by our tests."], "caution": "Some of these results are doubtful; see the notes after them.", "values": {"formation_energy_eV_per_atom": -3.047, "energy_above_hull_meV_per_atom": 43, "cohesive_energy_eV_per_atom": 7.35, "band_gap_eV": 2.51, "gap_is_direct": false, "least_direct_gap_eV": 3.17, "density_g_per_cm3": 8.43, "volume_Å3_per_atom": 12.44, "magnetic_order": "none", "formation_energy_with_spin_orbit_eV_per_atom": -3.043, "band_gap_with_spin_orbit_eV": 2.49, "least_direct_gap_with_spin_orbit_eV": 3.14, "dimensions_of_bonding": 3, "is_polar": false, "nearest_neighbours_Å": {"Ta–O": 1.92}, "neighbours": {"Ta1": "6 O (2 at 1.92 and 4 at 1.99 Å) [TaO₆ octahedron, angles 81 to 99°]", "Ta2": "7 O (5 at 1.92 to 2.12 and 2 at 2.50 Å) [distorted TaO₇ pentagonal bipyramid]", "O1": "2 Ta at 1.92 Å (180° apart)", "O2": "3 Ta (2 at 1.99 and 1 at 2.12 Å)", "O3": "2 Ta at 1.93 Å (167° apart)", "O4": "3 Ta (1 at 1.92, 1 at 1.99 and 1 at 2.50 Å, the nearest two 149° apart)"}, "shortest_distances_of_other_pairs_Å": {"Ta–Ta": 3.42}, "lowest_mixture_of_other_formulas": [{"formula": "Ta12O29", "space_group": "C2/m", "share_of_atoms": 0.651, "formation_energy_eV_per_atom": -3.042, "structure_is_by_analogy": true}, {"formula": "Ta3O8", "space_group": "Pmma", "share_of_atoms": 0.349, "formation_energy_eV_per_atom": -2.861, "structure_is_from": "the Materials Project"}], "energy_above_that_mixture_meV_per_atom": -69}, "measured": ["Measured on Ta2O5 (Amm2): band gap 4.0 eV (powder, diffuse reflectance).", "Measured on Ta2O5 (phase not stated): band gap 4.2 eV (300 K).", "Measured on Ta2O5 (phase not stated): band gap 4.0 eV (approximate).", "Measured on Ta2O5 (rhombic): cohesive energy 7.1745 eV per atom (0 K).", "Measured on Ta2O5 (phase not stated): density 7.8 g/cm³.", "Measured on Ta2O5 (orthorhombic): density 8.02 g/cm³ (theoretical density).", "Measured on Ta2O5 (α, tetragonal): density 8.53 g/cm³ (X-ray).", "Measured on Ta2O5 (phase not stated): formation enthalpy -489 kcal/mol (298 K).", "Measured on Ta2O5 (phase not stated): formation enthalpy -2060 kJ/mol.", "Measured on Ta2O5 (Pmmm): volume 12.73 Å³/atom (diffraction)."], "structure": {"cell": {"a": 7.337, "b": 3.841, "c": 6.178}, "sites": [["Ta", "2a", 0, 0, 0], ["Ta", "2e", 0.25, 0, 0.4677], ["O", "2b", 0, 0.5, 0], ["O", "2e", 0.25, 0, 0.1238], ["O", "2f", 0.25, 0.5, 0.4335], ["O", "4i", 0.0644, 0, 0.6871]], "relaxed_in": "r²SCAN", "before_relaxation": {"source": "a calculated one from the Materials Project", "space_group": "Pmma", "cell": {"a": 7.425, "b": 3.875, "c": 6.227}, "sites": [["Ta", "2a", 0, 0, 0], ["Ta", "2e", 0.25, 0, 0.4683], ["O", "2b", 0, 0.5, 0], ["O", "2e", 0.25, 0, 0.1237], ["O", "2f", 0.25, 0.5, 0.4357], ["O", "4i", 0.0648, 0, 0.6875]]}}, "notes_on_the_results": {"notes": ["Through its 6 O, Ta1 shares edges with 2 Ta, and corners with 6 Ta (Ta–O–Ta 135 to 180°). Through its 7 O, Ta2 shares edges with 4 Ta, and corners with 4 Ta.", "The crystal lies 43 meV per atom above another structure of this formula, one built by analogy with a form of Nb₂O₅, in space group C2/c. That structure has a formation energy of −3.090 eV per atom and 12.0 Å³ per atom, and is listed with 14 atoms in its primitive cell. On its own mesh of k-points, that structure's gap is 3.7 eV in r²SCAN.", "Another structure of this formula, one from the Materials Project in space group C2/m, lies 29 meV per atom below the crystal.", "No moments survive from a start with parallel spins.", "The band gap is indirect, from the zone-boundary point k = (0, 0.5, 0) to Γ. The least direct gap lies at Γ. Here k is in the reciprocal axes of the conventional cell."]}, "run_times": {"relaxation_and_ground_state": ["The learned potential PET-MAD, first guess at the structure, which DFT may not use (14 atoms): 12 s on 4 vCPUs (AMD EPYC).", "r²SCAN single point, 3 runs (14 atoms): from 6 s (32 k-points) to 8 s (224 k-points) on 4 vCPUs (AMD EPYC), summing to 21 s.", "r²SCAN relaxation (14 atoms, 48 k-points, 5 steps): 10 s on 4 vCPUs (AMD EPYC).", "r²SCAN single point with band energies, 2 runs (14 atoms, 48 k-points): 7 s (bands at 8 k-points) and 10 s (bands at 88 k-points) on 4 vCPUs (AMD EPYC).", "r²SCAN+SOC single point with band energies (14 atoms, 32 k-points, bands at 14 k-points): 6 s on 16 vCPUs (AMD EPYC).", "Together these used 5.6 vCPU-minutes."]}}